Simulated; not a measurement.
{"formula": "Y4Al2O9", "space_group": "P2_1/c", "property": "refractive index and optical absorption", "method": {"name": "r²SCAN by independent particles, moved to HSE06's gap, without excitons, local fields, phonons or spin–orbit coupling", "program": "dft", "known_error": "In our tests on 54 crystals with direct gaps over 1.2 eV, it missed the refractive index measured below the gap by 3% on average, while Abbe numbers were about a quarter too high, and absorption near the edge was often only half the measured."}, "notes": ["The onsets share the error of HSE06's gap. In our tests on 19 crystals other than halides to which it gave over 6 eV, HSE06 missed the measured gap, mostly an edge of absorption, by 0.65 eV on average, and was usually too narrow.", "The remaining notes are on the crystal's structure and ground state.", "The gap in r²SCAN is typically 20 to 30% too narrow, by our tests."], "structure": {"cell": {"a": 7.347, "b": 10.415, "c": 11.135, "beta": 108.35}, "sites": [["Y", "4e", 0.0852, 0.117, 0.4117], ["Y", "4e", 0.2321, 0.6118, 0.7131], ["Y", "4e", 0.2764, 0.0941, 0.8051], ["Y", "4e", 0.4092, 0.6326, 0.0587], ["Al", "4e", 0.0883, 0.6801, 0.3842], ["Al", "4e", 0.4551, 0.1748, 0.1243], ["O", "4e", 0.0258, 0.5244, 0.3293], ["O", "4e", 0.0332, 0.2286, 0.7477], ["O", "4e", 0.1134, 0.7366, 0.5366], ["O", "4e", 0.1891, 0.0033, 0.6064], ["O", "4e", 0.3185, 0.7228, 0.3824], ["O", "4e", 0.3218, 0.2366, 0.9779], ["O", "4e", 0.3334, 0.0002, 0.3911], ["O", "4e", 0.4329, 0.0104, 0.1414], ["O", "4e", 0.4759, 0.2418, 0.7659]], "relaxed_in": "r²SCAN", "starting_structure": "a calculated one from the Materials Project"}, "values": {"refractive_index_at_long_wavelengths": 1.81, "electronic_permittivity": 3.29, "refractive_index_at_589_nm": 1.84, "refractive_index_at_589_nm_by_polarisation": {"along c": 1.83, "along b": 1.84, "perpendicular to the bc plane": 1.84}, "birefringence_at_long_wavelengths": 0.019, "birefringence_at_589_nm": 0.02, "abbe_number": 50, "onset_of_direct_absorption_at_1_per_μm_eV": 6.28, "onset_above_band_gap_eV": 0.16, "onset_of_direct_absorption_at_10_per_μm_eV": 7.0, "direct_absorption_at_589_nm_per_μm": 0, "efficiency_of_an_ideal_solar_cell_0.5_μm_thick_by_direct_absorption_percent": 0.0}, "measured": ["Measured on Y4Al2O9 (phase not stated): refractive index 1.76 (sputtered film, visible range).", "Measured on Y4Al2O9 (phase not stated): refractive index 1.76 (sputtered film, middle of transparent range)."], "ground_state": {"method": "r²SCAN", "program": "dft", "energy_above_hull_meV_per_atom": 22, "magnetic_order": "none"}, "notes_on_the_results": {"notes": ["Every transition is moved up by 0.99 eV, which makes the least direct gap 6.22 eV, as in HSE06. The band gap in HSE06 is 6.13 eV, and without phonons nothing is absorbed between the two.", "The transition across r²SCAN's least direct gap, at Γ, is allowed: its Kane energy 2|p|²/m is 1.62 eV, as a mean over polarisations. Another strong transition lies only 0.09 eV higher, and isn't counted.", "Some polarisation reaches 1 per μm at 6.23 eV, and at 6.33 eV all of them do, a spread of 0.10 eV. The first polarisation lies nearly perpendicular to the bc plane and the last along b, 90° apart.", "Up to 13 eV, the mean ε₂, smoothed, has a peak of 5.0 at 10.3 eV."]}, "run_times": {"this_property": ["HSE06 single point with band energies (60 atoms, 6 k-points, bands at 1 k-point): 36 s on 32 vCPUs (AMD EPYC).", "r²SCAN single point with independent-particle optics, 2 runs (60 atoms, 24 k-points): 47 s (1 k-point for the optics, 191 empty bands) and 24 min (254 empty bands) on 16 vCPUs.", "Together these used 7.0 vCPU-hours."]}}